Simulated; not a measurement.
{"formula": "CeN", "space_group": "Fm-3m", "property": "relaxed structure and ground state", "method": {"name": "BEEF-vdW", "program": "VASP 6.6.1", "in_general": "The crystal is relaxed with density functional theory in VASP, a plane-wave PAW code, using BEEF-vdW, a nonlocal van der Waals functional that was trained on molecules, solids and surfaces, with spin. DFT starts from a learned potential's guess (PET-MAD or PET-OMat) where that lies near the starting structure, and from the starting structure too where the guess goes far. A few collinear magnetic orders are tried wherever a moment survives, and the relaxation keeps the starting symmetry unless such an order lowers it. All this is at 0 K, for perfectly ordered crystals, without zero-point energy, spin–orbit coupling or a Hubbard U. VASP gives the energies, forces and stresses, and our own optimiser moves the atoms and the cell, with the stress corrected for the finite cutoff."}, "notes": ["Ce's 4f electrons are in the valence. Functionals often place such levels poorly, and we haven't tested BEEF-vdW on them."], "values": {"volume_Å3_per_atom": 16.74, "density_g_per_cm3": 7.64, "formation_energy_eV_per_atom": -1.439, "band_gap_eV": 0.0, "magnetic_order": "ferromagnetic", "net_spin_moment_μB_per_formula_unit": 0.74, "largest_atomic_spin_moment_μB": 0.64}, "structure": {"cell": {"a": 5.116}, "sites": [["Ce", "4a", 0, 0, 0], ["N", "4b", 0.5, 0.5, 0.5]], "relaxed_in": "BEEF-vdW", "starting_structure": "a measured one from the Crystallography Open Database", "before_relaxation": {"space_group": "Fm-3m", "cell": {"a": 5.011}, "sites": [["Ce", "4a", 0, 0, 0], ["N", "4b", 0.5, 0.5, 0.5]]}}, "measured": ["Measured at an unlisted temperature: a = 5.011 Å (Wyckoff, Crystal Structures, volume 1, 1963; COD 9008612). The relaxed volume is 6.4% larger."], "notes_on_the_results": {"notes": ["Relaxed CeN: space group Fm-3m, 2 atoms in the primitive cell, 16.74 Å³ per atom, 7.64 g/cm³", "Neighbours: Ce has 6 N at 2.56 Å and 12 Ce at 3.62 Å [CeN₆ octahedron]. N has 6 Ce at 2.56 Å.", "Formation energy: −1.439 eV per atom, from fcc Ce (space group Fm-3m) and N₂ molecules.", "Magnetism: ferromagnetic, with a net moment of 0.74 μB per formula unit (μ₀M = 0.259 T). The pairs that N bridges at over 140° are Ce–N–Ce at 5.12 Å (180°). The moments within atomic spheres, whose radii are about 0.4 of each atom's shortest bond and so grow with it, are Ce 0.64, N −0.08 μB.", "This is the lowest state found from seven collinear starts. On the structure relaxed from parallel spins, rougher runs with fewer k-points give the states these energies in meV per Ce, by the share of Ce–Ce pairs that are opposed: parallel, 0; 1/4 at 3.62 Å and half at 5.12 Å, +7.1; 1/3 at 3.62 Å and 1/3 at 5.12 Å, +10.3; half at 3.62 Å and all at 5.12 Å, +20. With each relaxed and with the full k-points, the best other state of short period lies 19.9 meV per Ce higher. An order that turns over less often, as with two layers up and two down, or unevenly, as with one spin in four, lies closer to parallel spins, at +7.1 meV per Ce with the full k-points, but isn't counted as the best other state. The list leaves out further states, from +22 up.", "Band gap (BEEF-vdW): none, so it is a metal. The density of states at the Fermi level, averaged over about 0.1 eV, is 0.98 per eV per atom. Its spin polarisation is 63%, in favour of the majority spin."]}, "run_times": {"this_calculation": ["VASP, BEEF-vdW single point, 10 runs: from 14 s (2 atoms, 11×11×11 k-mesh, light settings) to 10 min (8 atoms, 1,024 k-points, spin-polarised) on 16 vCPUs, summing to 22 min.", "The learned potential PET-OMat, finite-difference Hessian to precondition DFT's relaxation, 3 runs: from 7 s (2 atoms) to 7 s (4 atoms) on 4 vCPUs (Intel Xeon), summing to 21 s.", "VASP, BEEF-vdW relaxation, 4 runs (spin-polarised, 3 steps): from 73 s (2 atoms, 11×11×11 k-mesh) to 9.2 min (4 atoms, 2,048 k-points) on 16 vCPUs, summing to 15 min.", "VASP, BEEF-vdW single point with band energies (2 atoms, 16×16×16 k-mesh, bands at 132 k-points, spin-polarised): 53 s on 16 vCPUs (Intel Xeon).", "Together these used 10 vCPU-hours."]}}